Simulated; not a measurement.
{"formula": "LaIrIn4", "space_group": "Cmcm", "property": "surface energy and work function", "of": {"face": "(0 1 0)", "terminations": ["In, with La at 0.94 Å beneath it as cut", "2 In, with In at 1.19 Å beneath it as cut"]}, "method": {"name": "r²SCAN on a slab", "program": "dft", "known_error": "In our r²SCAN tests, work functions were 0.2 eV too low on average and up to 0.7 (37 faces of 16 crystals), and five elements' mean surface energies within 21% of measurement; compounds' are untested."}, "notes": ["The surface stress is rough: in our test on one face of a metal, it went from 0.8 to 1.9 N/m with the mesh and the thickness.", "The cut breaks 17.8 In–In (3.16 to 3.18 Å) and 17.8 La–In (3.32 to 3.62 Å) bonds per nm², for the two new faces together.", "The slab's two sides differ, so its energy and stress are their means, and any pair of numbers is in the order of the terminations.", "The slab is bare and stoichiometric. A learned potential (PET-OMat) chose its cut and starting positions, from which r²SCAN relaxed it, with its middle held. A reconstruction may have been missed, and no other thickness was tried.", "The values leave out spin–orbit coupling."], "values": {"mean_surface_energy_J_per_m2": 1.01, "work_function_eV": [4.03, 3.93], "mean_tensile_surface_stress_averaged_over_directions_N_per_m": 0.0, "outer_atoms_move_out_from_slab_middle_A": [{"In": -0.04}, {"In": -0.22}]}, "structure": {"cell": {"a": 4.538, "b": 17.007, "c": 7.426}, "sites": [["La", "4c", 0, 0.3747, 0.25], ["Ir", "4c", 0, 0.7264, 0.25], ["In", "4a", 0, 0, 0], ["In", "4c", 0, 0.5701, 0.25], ["In", "8f", 0, 0.1856, 0.0507]], "relaxed_in": "r²SCAN", "starting_structure": "a calculated one from the Alexandria database", "slab": {"atoms": 24, "thickness_A": 17.0, "surface_cell": {"a": 4.54, "b": 7.43, "gamma": 90.0}}}, "ground_state": {"method": "r²SCAN", "program": "dft", "energy_above_hull_meV_per_atom": 0, "magnetic_order": "none"}, "notes_on_the_results": {"notes": ["Another cut of this face gives 0.98 J/m²."]}, "run_times": {"this_property": ["The learned potential PET-OMat, first guess at the structure, which DFT may not use (12 atoms): 9 s on 4 vCPUs (AMD EPYC).", "The learned potential PET-OMat, screening and relaxations of candidate slabs, 3 runs (at most 112 atoms): from 36 s (1 face) to 8.8 min (14 faces) on 16 vCPUs, summing to 10 min.", "r²SCAN relaxation in a fixed cell (48 atoms, 20 k-points, cell with vacuum, 5 steps): 7 s on one H100 GPU.", "r²SCAN relaxation in a fixed cell, 3 runs (cell with vacuum): from 53 s (24 atoms, 40 k-points, 5 steps) to 83 s (60 atoms, 15 k-points, 5 steps) on 16 vCPUs (Intel Xeon), summing to 3.5 min.", "r²SCAN single point, 5 runs: from 76 s (24 atoms, 96 k-points, cell with vacuum) to 1.9 min (60 atoms, 32 k-points, cell with vacuum) on 16 vCPUs, summing to 8.6 min.", "r²SCAN single point, 3 runs: from 2.2 min (12 atoms, 768 k-points) to 6.0 min (12 atoms, 805 k-points) on 4 vCPUs (Intel Xeon), summing to 12 min.", "Together these used 6.8 vCPU-hours and 7 s of an H100.", "These runs were for 4 cuts of its faces together."]}}